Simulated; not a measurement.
{"formula": "MnCu6Zn", "space_group": "P-6m2", "property": "relaxed structure and formation energy", "method": {"name": "r²SCAN", "program": "dft", "known_error": "On magnetic metals in our tests, it missed measured formation enthalpies by 0.08 eV per atom and volumes by 2% on average. Its competing phases and elements may have used any of our builds. Put on one zero, their energies agreed within 0.13 meV per atom in nine of ten, but about one magnetic run in fifty ended in another state."}, "notes": ["A learned potential took the relaxation's first steps, and DFT finished it. No distortion of lower symmetry was looked for, except any that an order of spins or orbitals brings, so the crystal may be unstable against one.", "The hull is built from a list of measured and predicted phases of these elements, in the same method. Most of those were relaxed by a learned potential and then loosely by DFT, which in a few left the potential's cell as it was.", "In our tests the cohesive energies of 22 transition metals missed by 0.4 eV per atom on average, and a compound carries its elements' errors in proportion.", "The states at the Fermi level are averaged over about 0.1 eV.", "A label such as Cu1 counts that element's sites, in the structure's order.", "The formation energy is relative to antiferromagnetic δ-Mn (lower in r²SCAN than its usual form), fcc Cu and hcp Zn.", "Our list of phases has no other structure of this formula, so none was compared.", "r²SCAN can give a metal moments that are too large, or that the real one lacks, and can choose the wrong order."], "caution": "Some of these results are doubtful; see the notes after them.", "structure": {"cell": {"a": 5.156, "c": 4.216}, "sites": [["Mn", "1a", 0, 0, 0], ["Cu", "3j", 0.5015, 0.4985, 0], ["Cu", "3k", 0.8307, 0.1693, 0.5], ["Zn", "1d", "1/3", "2/3", 0.5]], "relaxed_in": "r²SCAN", "before_relaxation": {"source": "a calculated one from the Alexandria database", "space_group": "P-6m2", "cell": {"a": 5.22, "c": 4.263}, "sites": [["Mn", "1a", 0, 0, 0], ["Cu", "3j", 0.5014, 0.4986, 0], ["Cu", "3k", 0.8313, 0.1687, 0.5], ["Zn", "1d", "1/3", "2/3", 0.5]]}}, "values": {"formation_energy_eV_per_atom": -0.03, "energy_above_hull_meV_per_atom": 30, "cohesive_energy_eV_per_atom": 3.54, "band_gap_eV": 0.0, "states_at_fermi_level_per_eV_per_atom": 0.29, "unenhanced_sommerfeld_coefficient_mJ_per_K2_per_mol_of_atoms": 0.68, "density_g_per_cm3": 8.58, "volume_Å3_per_atom": 12.13, "magnetic_order": "antiferromagnetic", "kind_of_order_is_decided_in_this_method": true, "net_moment_μB_per_formula_unit": 0.0, "dimensions_of_bonding": 3, "is_polar": false, "nearest_neighbours_Å": {"Cu–Cu": 2.54, "Cu–Zn": 2.58, "Mn–Cu": 2.58}, "neighbours": {"Mn": "12 Cu (6 at 2.58 and 6 at 2.59 Å) [anticuboctahedron]", "Cu1": "8 Cu (2 at 2.56, 4 at 2.57 and 2 at 2.60 Å), 2 Mn at 2.58 Å and 2 Zn at 2.59 Å [anticuboctahedron]", "Cu2": "8 Cu (2 at 2.54, 4 at 2.57 and 2 at 2.62 Å), 2 Zn at 2.58 Å and 2 Mn at 2.59 Å [anticuboctahedron]", "Zn": "12 Cu (6 at 2.58 and 6 at 2.59 Å) [anticuboctahedron]"}, "shortest_distances_of_other_pairs_Å": {"Mn–Zn": 3.65}, "lowest_mixture_of_other_formulas": [{"formula": "Cu3Zn", "space_group": "Pm-3m", "share_of_atoms": 0.5, "formation_energy_eV_per_atom": -0.076, "structure_is_by_analogy": true}, {"formula": "MnCu4", "space_group": "I4/m", "share_of_atoms": 0.446, "formation_energy_eV_per_atom": -0.036, "structure_is_by_analogy": true}, {"formula": "Mn2Cu", "space_group": "I4/mmm", "share_of_atoms": 0.054, "formation_energy_eV_per_atom": -0.118, "structure_is_from": "our own calculations"}], "energy_above_that_mixture_meV_per_atom": 30}, "notes_on_the_results": {"notes": ["A non-collinear magnetic order, of which none was calculated, is likely to be lower."]}, "run_times": {"relaxation_and_ground_state": ["The learned potential PET-OMat, first guess at the structure, which DFT may not use (8 atoms): 10 s on 4 vCPUs (AMD EPYC).", "r²SCAN single point, 6 runs (spin-polarised): from 14 s (8 atoms, 150 k-points) to 72 s (8 atoms, 1,200 k-points) on 4 vCPUs (Intel Xeon), summing to 4.5 min.", "r²SCAN single point, 5 runs (spin-polarised): from 40 s (16 atoms, 288 k-points, light settings) to 3.9 min (32 atoms, 192 k-points, light settings) on 16 vCPUs, summing to 7.1 min.", "r²SCAN relaxation, 3 runs (spin-polarised): from 15 s (8 atoms, 441 k-points, 5 steps) to 32 s (8 atoms, 1,200 k-points, 4 steps) on 16 vCPUs (Intel Xeon), summing to 76 s.", "r²SCAN single point with band energies (16 atoms, 600 k-points, bands at 210 k-points, spin-polarised): 2.2 min on 16 vCPUs (Intel Xeon).", "Together these used 3.1 vCPU-hours."]}}